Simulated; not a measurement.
{"formula": "Sm3Ir2Si2", "space_group": "Cmcm", "property": "Mössbauer parameters", "of": {"nucleus": "193Ir"}, "method": {"name": "r²SCAN", "program": "our DFT code", "known_error": "These runs use's own PAW data, which differ from the ground state's."}, "notes": ["Spin–orbit coupling is left out, which can move the gradients at and beside Ir. In our tests it moved some heavy elements' by next to nothing, and Bi's in Bi₂Se₃ by over half.", "The remaining notes are on the crystal's structure and ground state.", "Sm is calculated as trivalent, with its 4f electrons held in the core, so their moment and levels are left out. Its PAW file is pslibrary's, regenerated with an added f projector that was set by agreement with VASP.", "The ground state's values with spin–orbit coupling are our DFT code's without it, plus the changes that VASP finds in r²SCAN, since our DFT code can't add it with our PAW files that hold 4f electrons in the core."], "values": {"sites": {"Ir1": {"isomer_shift_mm_per_s": 0.48, "quadrupole_splitting_mm_per_s": 3.07, "Vzz_1e21_V_per_m2": 19.2, "asymmetry": 0.49, "Vzz_axis": "at 85° to its shortest bond (to Si)"}, "Ir2": {"isomer_shift_mm_per_s": 1.84, "quadrupole_splitting_mm_per_s": 6.3, "Vzz_1e21_V_per_m2": 40.7, "asymmetry": 0.17, "Vzz_axis": "along a"}}, "mean_isomer_shift_mm_per_s": 1.16}, "structure": {"cell": {"a": 4.12, "b": 10.602, "c": 13.329}, "sites": [["Sm", "4c", 0, 0.02, 0.25], ["Sm", "8f", 0, 0.271, 0.6044], ["Ir", "4a", 0, 0, 0], ["Ir", "4c", 0, 0.3187, 0.25], ["Si", "8f", 0, 0.4408, 0.0879]], "relaxed_in": "r²SCAN", "starting_structure": "a measured one from the Crystallography Open Database"}, "ground_state": {"method": "r²SCAN", "program": "our DFT code", "energy_above_hull_meV_per_atom": 0, "magnetic_order_without_4f_moments": "none"}, "notes_on_the_results": {"notes": ["The parameters are for atoms at rest. Velocities are for the γ ray of 73 keV. The splitting has the sign of eQVzz, for the ground level's tabulated quadrupole moment Q of +751 mb (Stone, IAEA, INDC(NDS)-0833, 2021). A site's number counts its element's sites in the structure's order.", "By Löwdin's projections in our DFT code, Ir1's d orbitals hold 8.04 electrons, and dxy + dx²−y² − (dxz + dyz)/2 − dz² is −0.14, with z along the axis of Vzz; Ir2's d orbitals hold 8.10 electrons, and dxy + dx²−y² − (dxz + dyz)/2 − dz² is −0.10, with z along the axis of Vzz. These counts move charge from anions to cations, so they compare only between sites with like neighbours, and to about 0.03 electron. A positive imbalance makes Vzz more positive, but uneven p orbitals, which aren't counted, often outweigh it.", "The isomer shift is against Ir metal, from the density at the nucleus by a straight line that is fitted to the measured shifts of 7 sites. So few sites make the known error itself unsure, and five of them are complex ions, which we calculated in salts of our own choice. Any hyperfine field from the 4f moments of Sm is left out."]}, "run_times": {"this_property": ["Our DFT code, r²SCAN single point with electric field gradients (14 atoms, 648 k-points): 1.8 min on 4 vCPUs (Intel Xeon).", "Our DFT code, r²SCAN single point with electric field gradients on a coarser k-mesh as a check (14 atoms, 324 k-points): 25 s on 4 vCPUs (Intel Xeon).", "Our DFT code, r²SCAN single point (14 atoms, 324 k-points): 17 s on 16 vCPUs (AMD EPYC).", "Together these used 14 vCPU-minutes."]}}